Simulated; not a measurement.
{"formula": "Ru7IrO16", "space_group": "Immm", "property": "electron–phonon coupling and superconductivity", "method": {"name": "An attempt at harmonic phonons and their coupling to the electrons by linear response in PBEsol, without spin–orbit coupling, and then at the isotropic Eliashberg equations, with an assumed μ* of 0.13, the conventional value (arXiv:cond-mat/9604124), which we take at the phonons' root mean square energy", "program": "dft", "known_error": "In our tests on 33 superconductors, which were without spin–orbit coupling, it missed the measured transition temperatures by a factor of about two on average, and 19 values of λ that are inferred from experiment by a factor of 1.4."}, "notes": ["Spin–orbit coupling is left out, which may matter with Ir.", "It's in PBEsol since the DFT code's linear response in r²SCAN could have outlasted the time that we give a run.", "The remaining notes are on the crystal's structure and ground state.", "Without a U, r²SCAN can turn an insulating oxide or halide with moments into a metal.", "The magnetic orders were compared without spin–orbit coupling, which is strong on Ru, and can change which is lowest.", "r²SCAN can give a metal moments that are too large, or that the real one lacks, and can choose the wrong order."], "caution": "Some of these results are doubtful; see the notes after them.", "structure": {"cell": {"a": 6.351, "b": 6.353, "c": 12.48}, "sites": [["Ru", "2a", 0, 0, 0], ["Ru", "4i", 0, 0, 0.2495], ["Ru", "4j", 0.5, 0, 0.1246], ["Ru", "4j", 0.5, 0, 0.3746], ["Ir", "2c", 0.5, 0.5, 0], ["O", "4e", 0.3042, 0, 0], ["O", "4f", 0.1944, 0.5, 0], ["O", "8l", 0, 0.1956, 0.1251], ["O", "8l", 0, 0.1943, 0.3746], ["O", "8m", 0.3055, 0, 0.2497]], "relaxed_in": "r²SCAN", "starting_structure": "an ordered model of a disordered alloy, made by putting other elements into a structure from the Materials Project or the Crystallography Open Database and relaxing it with the learned potential PET-OMat"}, "values": {"electron_phonon_coupling_lambda": null, "superconducting_temperature_K": null}, "ground_state": {"method": "r²SCAN", "program": "dft", "energy_above_hull_meV_per_atom": 0, "magnetic_order": "ferrimagnetic"}, "notes_on_the_results": {"notes": ["No value is given. The ground state has moments, which a run in PBEsol didn't keep, and this calculation is of the crystal without them.", "The run's numbers follow all the same. They may be far off.", "The DFT code relaxed the crystal again in PBEsol, where its volume is 1.8% smaller. Linear response gave its harmonic phonons and their coupling to the electrons, on a mesh that stands for a supercell 12 Å wide. The electrons' smearing of 0.4 eV, with which the phonons were calculated, can hide a weak charge-density wave. For the sums over the Fermi surface, the phonons and their coupling were interpolated onto a much denser mesh.", "Coupling: λ = 0.47, with 0.50 states per eV per atom at PBEsol's Fermi level. The phonons that couple have a logarithmic mean of 42.6 meV and a root mean square of 52.2 meV, so λ⟨ω²⟩ = 1276 meV². That product goes inversely as the mass of the atoms that move, so it weighs light atoms most, and compares the strength of scattering only between crystals of like masses. The highest phonon is 89.2 meV.", "Phonons under 46.6 meV give half of λ. By wavevector, the 36% of the zone that couples most strongly gives half. The three lowest of the 72 branches give 5%. By the atoms that move, Ru gives 0.16, Ir gives 0.02 and O gives 0.28.", "Transition: the isotropic Eliashberg equations give 2.2 K with an assumed repulsion of μ* = 0.13 at the phonons' root mean square energy, 4.1 K with 0.10 and 0.99 K with 0.16. McMillan's formula gives 2.6 K, and Allen and Dynes's 2.6 K.", "The anisotropic equations, which let the gap vary over the Fermi surface as it can in a clean crystal, and follow the density of states away from the Fermi level, give 4.9 K. At a quarter of that temperature, the middle 90% of the states at the Fermi level have gaps of 0.25 to 0.99 meV, a spread of 135% of their mean.", "The coupling makes the electrons 1 + λ = 1.47 times as heavy, and with that their heat capacity over the temperature is γ = 41.40 mJ/(mol K²) per formula unit. The bands alone give a plasma energy of E = 2.9 eV and a Fermi speed of v = 0.26 × 10⁶ m/s, in the mean over directions. Without defects, the London penetration depth is then ħc√(1 + λ)/E = 83 nm. Mitrović's fit gives a superconducting gap of Δ = 0.33 meV for the isotropic transition, and so a coherence length of ħv/(πΔ(1 + λ)) = 110 nm.", "With an eighth of the points on the mesh for the Fermi surface, λ comes out 7% lower, and the transition 0.8 K lower. That is usually mostly the coarser mesh's own error, and no error bar. The density of states on the mesh for the Fermi surface is 4% below the converged one, so λ is probably about as much too low. The figure that is given for the states at the Fermi level is the converged one, and not the mesh's. The phonons' own mesh wasn't refined. The phonons were calculated directly at none of the wavevectors that would double the primitive cell, so an instability there could be missed."]}, "run_times": {"this_property": ["PBEsol single point (24 atoms, 36 k-points): 9 s on 4 vCPUs (AMD EPYC).", "PBEsol single point (24 atoms, 360 k-points): 13 s on 16 vCPUs (AMD EPYC).", "PBEsol relaxation (24 atoms, 147 k-points, 6 steps): 11 s on 16 vCPUs (AMD EPYC).", "PBEsol DFPT electron–phonon coupling with its ground state, Boltzmann resistivity and Eliashberg equations (24 atoms, 243 k-points, 9-point q-mesh, 4,608-point fine k- and q-mesh): 5.8 h on 60 vCPUs (AMD EPYC).", "Together these used 347 vCPU-hours."]}}